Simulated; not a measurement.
{"formula": "MgGeN2", "space_group": "Pna2_1", "property": "orbital make-up of the electronic states", "method": {"name": "r²SCAN, with Löwdin's projections of the states", "program": "our DFT code", "known_error": "In our tests on 61 crystals, our DFT code and VASP agreed within 0.05 eV on a centre and 1 point on a share nine times in ten, but another choice of orbitals often changes a share by 10 to 60% of itself, and typically moves a centre by 0.1 eV, or by 0.3 for an early metal's d and 0.7 for a metal's p."}, "notes": ["Our DFT code projects the states on free atoms' orbitals, made orthogonal by Löwdin's method, and our own script averages over energy, so counts and shares are approximate.", "A shell's centre is the mean energy of the middle 80% of its filled states, over all its element's atoms, and its marks are the means around their 10% and 90% points. Its count includes its share of the bonds, so a formally empty shell has one too.", "What a shell has below the lowest energy that is counted, as in the 2s bands of N, O and F, is left out, so its count can be short.", "Energies are from the valence-band top, and states are counted down to −12 eV, or −17 for Ge 4s. A shell may have gaps between its marks, so its centre is a mean and needn't be a level. Weight in a distant band can pull a mark far out, and the centre too.", "The shares of the highest filled and the lowest empty state are means over any states that are degenerate with them. Those within 0.3 eV can differ, since a flatter band nearby can outweigh that state.", "The remaining notes are on the crystal's structure and ground state.", "The gap in r²SCAN is typically 20 to 30% too narrow, by our tests."], "caution": "Some of these results are doubtful; see the notes after them.", "values": {"filled_shells": {"Ge 4s": {"electrons_per_atom": 1.0, "centre_eV": -10.24, "lower_mark_eV": -16.0, "upper_mark_eV": -5.2}, "Ge 4p": {"electrons_per_atom": 1.2, "centre_eV": -3.8, "lower_mark_eV": -6.1, "upper_mark_eV": -1.7}, "N 2p": {"electrons_per_atom": 4.6, "centre_eV": -2.2, "lower_mark_eV": -5.6, "upper_mark_eV": -0.4}}, "shares_within_0.3_eV_of_the_valence_band_top_percent": {"N 2p": 96, "the rest": 3}, "shares_within_0.3_eV_of_the_conduction_band_bottom_percent": {"Ge 4s": 17, "N 2p": 9, "Ge 4p": 1, "the rest": 74}, "shares_of_the_highest_filled_state_percent": {"N 2p": 97, "the rest": 3}, "shares_of_the_lowest_empty_state_percent": {"Ge 4s": 17, "N 2p": 4, "the rest": 79}}, "structure": {"cell": {"a": 5.498, "b": 6.606, "c": 5.171}, "sites": [["Mg", "4a", 0.0849, 0.1234, 0], ["Ge", "4a", 0.0736, 0.6258, 0.0078], ["N", "4a", 0.0598, 0.6066, 0.3673], ["N", "4a", 0.1006, 0.1439, 0.406]], "relaxed_in": "r²SCAN", "starting_structure": "a calculated one from the Materials Project"}, "ground_state": {"method": "r²SCAN", "program": "our DFT code", "energy_above_hull_meV_per_atom": 0, "magnetic_order": "none"}, "notes_on_the_results": {"notes": ["The rest of the states lies in shells that aren't named, such as most elements' outer s, or in no orbital, as between the atoms. At the conduction-band bottom it is so large that the named shells are a poor description. Most metals' empty p shells aren't projected on, so their neighbours' counts and shares take in part of that weight.", "The remaining notes are on the crystal's structure and ground state.", "An estimate puts this formula's other structure higher. It rests on a stored DFT result in our DFT code's r²SCAN+rVV10, shifted by a fit to the scale of our DFT code's r²SCAN. Only the shift depends on a structure that a learned potential relaxed."]}, "run_times": {"this_property": ["Our DFT code, r²SCAN single point with density of states (16 atoms, 100 k-points, 990-point k-mesh for the density of states): 49 s on 16 vCPUs (Intel Xeon)."]}}